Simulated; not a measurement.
{"formula": "CePuO5", "space_group": "C2/c", "property": "relaxed structure and formation energy", "method": {"name": "r²SCAN+U (U = 1 eV on Ce and 1 eV on Pu)", "program": "dft", "known_error": "On 18 oxides and halides of Np and Pu in our tests, each left out of the fit of its elements' energies, it missed measured formation enthalpies by 0.04 eV per atom on average, but, partly against estimated enthalpies, it put some halides 0.05 to 0.27 too low."}, "notes": ["A learned potential took the relaxation's first steps, and DFT finished it. No distortion of lower symmetry was looked for, except any that an order of spins or orbitals brings, so the crystal may be unstable against one.", "The values with spin–orbit coupling rest on a further run, with no atom moved and the spins started along c. All the others leave it out.", "The hull is built from a list of measured and predicted phases of these elements, in the same method. Most of those were relaxed by a learned potential and then loosely by DFT, which in a few left the potential's cell as it was.", "The energies of the metals with a U, and of O₂, F₂ and Cl₂, each have a shift that is fitted to measured formation enthalpies.", "The density takes Pu's mass number as 244.", "A label such as O1 counts that element's sites, in the structure's order.", "The formation energy is relative to Ce's fitted energy, Pu's fitted energy and O₂'s fitted energy.", "Our list of phases has no other structure of this formula, so none was compared.", "The moments on plutonium are the spins alone, without the orbital moment, which opposes the spin and is usually as large or larger. The real moments on plutonium, and their order, may be quite different, or they may vanish.", "Plutonium has no stable isotope, so this crystal is radioactive.", "The formation energy isn't corrected for spin–orbit coupling.", "In our tests on UO₂, CeO₂ and CeF₃, the gap in r²SCAN+U was about 1 to 3 eV too narrow (against the measured gaps in Chen and Kaltsoyannis, J. Phys. Chem. C 126, 11426, 2022; Lukens et al., Chemical Science, 2023; and Itoh et al., Journal of Luminescence, 2009).", "With spin–orbit coupling a gap in r²SCAN+U is usually too narrow, so it needn't be nearer the real one than the gap without.", "r²SCAN+U can choose the wrong magnetic order, or give one to a crystal that really has none."], "caution": "Some of these results are doubtful; see the notes after them.", "structure": {"cell": {"a": 9.371, "b": 6.771, "c": 7.868, "beta": 116.13}, "sites": [["Ce", "4e", 0, 0.4685, 0.25], ["Pu", "4a", 0, 0, 0], ["O", "4e", 0, 0.1329, 0.25], ["O", "8f", 0.0155, 0.3142, 0.9551], ["O", "8f", 0.2191, 0.02, 0.6153]], "relaxed_in": "r²SCAN+U (U = 1 eV on Ce and 1 eV on Pu)", "before_relaxation": {"source": "a calculated one from the Alexandria database", "space_group": "C2/c", "cell": {"a": 9.307, "b": 6.727, "c": 7.957, "beta": 115.39}, "sites": [["Ce", "4e", 0, 0.4651, 0.25], ["Pu", "4a", 0, 0, 0], ["O", "4e", 0, 0.1181, 0.25], ["O", "8f", 0.0091, 0.3081, 0.9582], ["O", "8f", 0.2282, 0.0161, 0.6188]]}}, "values": {"formation_energy_eV_per_atom": -2.983, "energy_above_hull_meV_per_atom": 183, "band_gap_eV": 1.18, "gap_is_direct": false, "least_direct_gap_eV": 1.22, "density_g_per_cm3": 6.88, "volume_Å3_per_atom": 16.01, "magnetic_order": "ferromagnetic", "kind_of_order_is_decided_in_this_method": false, "net_moment_μB_per_formula_unit": 2.0, "band_gap_with_spin_orbit_eV": 1.07, "dimensions_of_bonding": 3, "is_polar": false, "nearest_neighbours_Å": {"Pu–O": 1.85, "Ce–O": 2.14}, "neighbours": {"Ce": "7 O at 2.14 to 2.61 Å [distorted CeO₇ pentagonal bipyramid]", "Pu": "6 O (2 at 1.85, 2 at 2.16 and 2 at 2.17 Å, the nearest two 180° apart) [PuO₆ octahedron, uneven bonds, angles 77 to 103°]", "O1": "2 Pu at 2.16 Å and 1 Ce at 2.27 Å", "O2": "2 Ce at 2.14 and 2.61 Å and 1 Pu at 2.17 Å", "O3": "1 Pu at 1.85 Å and 1 Ce at 2.37 Å"}, "shortest_distances_of_other_pairs_Å": {"Ce–Pu": 3.73, "Pu–Pu": 3.93, "Ce–Ce": 3.96}, "lowest_mixture_of_other_formulas": [{"formula": "CePuO4", "space_group": "R-3m", "share_of_atoms": 0.857, "formation_energy_eV_per_atom": -3.693, "structure_is_from": "Alexandria"}, {"formula": "O2", "share_of_atoms": 0.143}], "energy_above_that_mixture_meV_per_atom": 183}, "notes_on_the_results": {"notes": ["Through its 7 O, Ce shares edges with 2 Ce and 2 Pu, and corners with 4 Pu. Through its 6 O, Pu shares edges with 2 Ce, and corners with 4 Ce and 2 Pu (Pu–O–Pu 131°).", "The magnetic order is undecided, since the lowest states are too close to rank with confidence.", "The gap depends on the order: in r²SCAN+U and on the same k-points, another state, with opposed spins and no net moment, has a gap that is 0.17 eV wider.", "Occupations of the f shells' natural orbitals, out of 1 for each spin, with U = 1 eV on Ce and 1 eV on Pu: Ce, 0.11, 0.08, 0.07 × 2, 0.05, 0.04, 0.02 in both spins; Pu, majority 0.99, 0.98, 0.59, 0.33, 0.31, 0.20, 0.18 and minority 0.45, 0.24, 0.23, 0.16, 0.12, 0.07, 0.01. These 5f orbitals are found without spin–orbit coupling, which would mix them, so the real states are combinations of them.", "The electrons with a U may settle in several states, and this is the lowest that a search found in this cell.", "The band gap is indirect, from the zone-boundary point k = (1, 0, 0) to the zone-boundary point k = (0.5, 0.5, 0). Both edges of the gap belong to the majority spin. The least direct gap within one spin lies at the zone-boundary point k = (1, 0, 0). Here k is in the reciprocal axes of the conventional cell."]}, "run_times": {"relaxation_and_ground_state": ["The learned potential PET-OMat, first guess at the structure, which DFT may not use (14 atoms): 8 s on 4 vCPUs (Intel Xeon).", "r²SCAN+U single point, 14 runs: from 35 s (14 atoms, 30 k-points, spin-polarised, light settings) to 6.8 min (28 atoms, 18 k-points, spin-polarised, light settings) on 4 vCPUs (Intel Xeon), summing to 35 min.", "r²SCAN+U single point, 7 runs (spin-polarised): from 77 s (14 atoms, 189 k-points) to 7.9 min (28 atoms, 120 k-points) on 16 vCPUs (Intel Xeon), summing to 18 min.", "r²SCAN+U search for the lowest filling of the orbitals, 2 runs (14 atoms, 12 k-points, spin-polarised, light settings): 65 to 88 s each on 4 vCPUs (Intel Xeon).", "r²SCAN+U relaxation (14 atoms, 100 k-points, spin-polarised, 12 steps): 4.8 min on 16 vCPUs (Intel Xeon).", "r²SCAN+U single point with band energies, 3 runs (14 atoms, 240 k-points, spin-polarised): from 61 s (bands at 106 k-points) to 89 s (bands at 46 k-points) on 16 vCPUs (Intel Xeon), summing to 3.8 min.", "r²SCAN+U single point with band energies (14 atoms, 32 k-points, bands at 16 k-points, spin-polarised): 52 s on 4 vCPUs (Intel Xeon).", "r²SCAN+U+SOC single point with band energies, 2 runs (14 atoms, 32 k-points): 2.4 min (bands at 16 k-points) and 5.2 min (with a search for the band edges over many further k-points) on 16 vCPUs (Intel Xeon).", "Together these used 12 vCPU-hours."]}}